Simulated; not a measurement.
{"formula": "SnSbS2Cl", "space_group": "P2_1/m", "property": "effective masses", "method": {"name": "r²SCAN+rVV10 without spin–orbit coupling or phonons, as the bare bands' conductivity masses, averaged over each edge's carriers at 300 K", "program": "The DFT code and BoltzTraP2 26.3.1", "known_error": "In our tests against HSE06 with spin–orbit coupling, r²SCAN's mean masses were 8% off for the electrons of 12 semiconductors and 13% off for the holes of nine, which were mostly too light."}, "notes": ["A carrier's mass is the harmonic mean over directions.", "The distance to the next band is the least at one k-point, among the states within 0.1 eV of the edge.", "Spin–orbit coupling on its heavy atoms can change the masses markedly.", "Coordinates of k are in the reciprocal axes of the conventional cell.", "The remaining notes are on the crystal's structure and ground state.", "The gap in r²SCAN+rVV10 is typically 20 to 30% too narrow, by our tests."], "structure": {"cell": {"a": 5.72, "b": 5.486, "c": 9.175, "beta": 109.6}, "sites": [["Sn", "2e", 0.186, 0.25, 0.3846], ["Sb", "2e", 0.1926, 0.25, 0.9225], ["S", "2e", 0.9049, 0.25, 0.0769], ["S", "2e", 0.8808, 0.25, 0.6746], ["Cl", "2e", 0.5688, 0.25, 0.2949]], "relaxed_in": "r²SCAN+rVV10", "starting_structure": "a calculated one from the Alexandria database"}, "values": {"electron_mass_mₑ": 0.31, "electron_masses_by_direction_mₑ": {"along b": 0.11, "along a": 3.5, "normal to the ab plane": 27}, "electron_density_of_states_mass_mₑ": 3.3, "effective_density_of_conduction_states_at_300_K_per_cm3": 1.5e+20, "conduction_bottom_at": "near k = (0.42, 0.35, −0.11)", "distance_to_the_next_conduction_band_eV": 0.61, "hole_mass_mₑ": 0.46, "hole_masses_by_direction_mₑ": {"along b": 0.18, "at 15° from c": 1.8, "at 15° from the normal to the bc plane": 4.2}, "hole_density_of_states_mass_mₑ": 2.5, "effective_density_of_valence_states_at_300_K_per_cm3": 9.9e+19, "valence_top_at": "near k = (0.44, 0.42, −0.36)", "distance_to_the_next_valence_band_eV": 0.17}, "ground_state": {"method": "r²SCAN+rVV10", "program": "dft", "energy_above_hull_meV_per_atom": 57, "magnetic_order": "none"}, "notes_on_the_results": {"notes": ["The interpolation failed our checks on a uniform k-mesh of 192 points, so these masses are from one of 560, with any finer points near the band edges."]}, "run_times": {"this_property": ["r²SCAN+rVV10 single point with band energies, 12 runs (10 atoms, 36 k-points): from 9 s (bands at 66 k-points) to 33 s (bands at 320 k-points) on 16 vCPUs (Intel Xeon), summing to 3.9 min.", "r²SCAN+rVV10 single point with band energies, 2 runs (10 atoms, 36 k-points, bands at 2 k-points): 8 to 9 s each on 4 vCPUs (Intel Xeon).", "BoltzTraP2, band interpolation and Boltzmann transport (10 atoms, 4 bands, 735 irreducible k-points): 21 s on 4 vCPUs (AMD EPYC).", "BoltzTraP2, band interpolation and Boltzmann transport (10 atoms, 4 bands, 2,074 irreducible k-points): 2.3 min on 32 vCPUs (Intel Xeon).", "Together these used 2.3 vCPU-hours."]}}